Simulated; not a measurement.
{"series": "Pt(PF3)2* → Pt(PF3)* + PF3*, on the clean faces of conductors", "what_changes": "the face", "about": "These values are gathered from the members' own records, and the series may have further members that aren't given here. A pair of members is compared in the methods that have both. The methods disagree on it if two put it in opposite orders, each by more than any stated margin, and it's otherwise too close to tell if one is within that margin. Signs are counted likewise. A percentage is null where the mean size is within the margin. Agreement between methods doesn't show that they're right.", "quantities": [{"quantity": "the reaction's energy, in eV", "methods_and_checks": ["Plane-wave PAW DFT. rev-vdW-DF2 made the structures and vibrations, from starts that learned potentials proposed, and r²SCAN+rVV10, optB88-vdW and RPBE are single points on those structures. optB88-vdW is close kin to rev-vdW-DF2, so their agreement shows little, and RPBE has no dispersion, so it binds large fragments too weakly. A star marks what is adsorbed. Each fragment is alone in its cell on a clean face, where a film that grows is crowded and rough. Energies are electronic, with no zero-point energy unless they say so. Against 9 binding energies of H, O and small molecules on Ru, Rh and Ir, derived from measurements, the mean absolute error was 0.33 eV (29% of the mean size) in rev-vdW-DF2, 0.49 (43%) in r²SCAN+rVV10, 0.33 (29%) in optB88-vdW and 0.29 (25%) in RPBE. In rev-vdW-DF2, all of them were too strong. RPBE's error is mostly that of NH₃ and two alkanes, which it binds too weakly or not at all. In rev-vdW-DF2, 7 differences between them of over 0.2 eV (0.61 on average) were 25% off, and 100% had the right sign. So rev-vdW-DF2 missed our pass mark (0.2 eV and 25%, with differences under 50% off and 85% right in sign). Trends between faces are barely tested. No measured case had a halogen, a precursor or a large ligand, or was on Mo or a compound. In all 26 whole reactions that were checked against tabulated enthalpies (of metal halides, carbonyls and RuO₄), all four methods put the way from the gaseous precursor to the film too far uphill, by a mean 1.6 to 1.9 eV a molecule (47% to 57% of the mean size). Their spread doesn't show this error, and how it's shared among the steps is unknown."], "members": [{"member": "Pt(111)", "rev-vdW-DF2": -0.08, "r²SCAN+rVV10": -0.18, "optB88-vdW": -0.05, "RPBE": -0.01}, {"member": "PtSi(011)", "rev-vdW-DF2": 0.64, "r²SCAN+rVV10": 0.73, "optB88-vdW": 0.64, "RPBE": 0.62}], "agreement": {"margin": 0.05, "all methods but RPBE": {"on_each_member's_sign": {"agree": 1, "disagree": 0, "too_close_to_tell": 1}, "on_each_pair's_order": {"agree": 1, "disagree": 0}}, "all methods": {"on_each_member's_sign": {"agree": 1, "disagree": 0, "too_close_to_tell": 1}, "on_each_pair's_order": {"agree": 1, "disagree": 0}}, "r²SCAN+rVV10 against rev-vdW-DF2": {"on_each_member's_sign": {"agree": 2, "disagree": 0}, "on_each_pair's_order": {"agree": 1, "disagree": 0}, "mean_difference": -0.005, "mean_absolute_difference_as_percent_of_the_mean_size": 26.4, "mean_absolute_difference_in_changes_between_members_as_percent_of_their_mean_size": 26.4}, "optB88-vdW against rev-vdW-DF2": {"on_each_member's_sign": {"agree": 1, "disagree": 0, "too_close_to_tell": 1}, "on_each_pair's_order": {"agree": 1, "disagree": 0}, "mean_difference": 0.015, "mean_absolute_difference_as_percent_of_the_mean_size": 4.2, "mean_absolute_difference_in_changes_between_members_as_percent_of_their_mean_size": 4.2}, "RPBE against rev-vdW-DF2": {"on_each_member's_sign": {"agree": 1, "disagree": 0, "too_close_to_tell": 1}, "on_each_pair's_order": {"agree": 1, "disagree": 0}, "mean_difference": 0.025, "mean_absolute_difference_as_percent_of_the_mean_size": 12.5, "mean_absolute_difference_in_changes_between_members_as_percent_of_their_mean_size": 12.5}}}, {"quantity": "the barrier, as the rise from the reactants to the highest of them, the top and the products, in eV", "methods_and_checks": ["Plane-wave PAW DFT. rev-vdW-DF2 made the structures and vibrations, from starts that learned potentials proposed, and r²SCAN+rVV10, optB88-vdW and RPBE are single points on those structures. optB88-vdW is close kin to rev-vdW-DF2, so their agreement shows little, and RPBE has no dispersion, so it binds large fragments too weakly. A star marks what is adsorbed. Each fragment is alone in its cell on a clean face, where a film that grows is crowded and rough. Energies are electronic, with no zero-point energy unless they say so. Against 15 barriers of small molecules on Ru, Rh, Ir and NiAl, derived from measurements (three are those of functionals that match molecular beams, one of them RPBE), the mean absolute error was 0.41 eV (46% of the mean size) in rev-vdW-DF2, 0.50 (55%) in r²SCAN+rVV10, 0.35 (39%) in optB88-vdW and 0.16 (18%) in RPBE. On average rev-vdW-DF2 put the 7 from the gas 0.56 eV (77%) too low, the 5 splittings on the surface 0.29 eV (31%) too low and the 3 recombinations 0.28 eV (22%) too high. In rev-vdW-DF2, 29 differences between them of over 0.2 eV (0.87 on average) were 58% off, and 86% had the right sign. So rev-vdW-DF2 missed our pass mark (0.2 eV and 25%, with differences under 50% off and 85% right in sign). RPBE met it. Trends between faces are barely tested. No measured case had a halogen, a precursor or a large ligand, or was on Mo or a silicide. In all 26 whole reactions that were checked against tabulated enthalpies (of metal halides, carbonyls and RuO₄), all four methods put the way from the gaseous precursor to the film too far uphill, by a mean 1.6 to 1.9 eV a molecule (47% to 57% of the mean size). Their spread doesn't show this error, and how it's shared among the steps is unknown."], "members": [{"member": "Pt(111)", "note": "On the lowest proposed path DFT found no saddle, and its start relaxed straight to the products. ", "rev-vdW-DF2": 0.33, "r²SCAN+rVV10": 0.24, "optB88-vdW": 0.36, "RPBE": 0.54}, {"member": "PtSi(011)", "rev-vdW-DF2": 0.89, "r²SCAN+rVV10": 1.08, "optB88-vdW": 0.85, "RPBE": 0.93}], "agreement": {"margin": 0.05, "all methods but RPBE": {"on_each_member's_sign": {"agree": 2, "disagree": 0}, "on_each_pair's_order": {"agree": 1, "disagree": 0}}, "all methods": {"on_each_member's_sign": {"agree": 2, "disagree": 0}, "on_each_pair's_order": {"agree": 1, "disagree": 0}}, "r²SCAN+rVV10 against rev-vdW-DF2": {"on_each_member's_sign": {"agree": 2, "disagree": 0}, "on_each_pair's_order": {"agree": 1, "disagree": 0}, "mean_difference": 0.05, "mean_absolute_difference_as_percent_of_the_mean_size": 23.0, "mean_absolute_difference_in_changes_between_members_as_percent_of_their_mean_size": 50.0}, "optB88-vdW against rev-vdW-DF2": {"on_each_member's_sign": {"agree": 2, "disagree": 0}, "on_each_pair's_order": {"agree": 1, "disagree": 0}, "mean_difference": -0.005, "mean_absolute_difference_as_percent_of_the_mean_size": 5.7, "mean_absolute_difference_in_changes_between_members_as_percent_of_their_mean_size": 12.5}, "RPBE against rev-vdW-DF2": {"on_each_member's_sign": {"agree": 2, "disagree": 0}, "on_each_pair's_order": {"agree": 1, "disagree": 0}, "mean_difference": 0.125, "mean_absolute_difference_as_percent_of_the_mean_size": 20.5, "mean_absolute_difference_in_changes_between_members_as_percent_of_their_mean_size": 30.4}}}]}